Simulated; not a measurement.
{"material": "amorphous Ta₅₁Si₃₁Ti₁₀Ga₈ oxide", "family": "optical oxide films and glasses", "design": {"base": "Ta", "second": "Ga", "second_percent": 8, "third": "Si", "third_percent": 31, "fourth": "Ti", "fourth_percent": 10}, "nominal_atomic_percent": {"Ga": 2.49, "O": 68.9, "Si": 9.64, "Ta": 15.86, "Ti": 3.11}, "method": "The learned potential PET-MAD-S 1.6 cooled 6 melts of about 98 atoms (starting temperature 4200 to 4400 K) at 92 to 98 K/ps, with its pressure corrected to DFT's, to 45% of their starting temperature, and then to 300 K in a few ps. r²SCAN+rVV10 then relaxed each glass's atoms and volume at 0 K. Springs kept the hot anions from pairing. So fast a quench leaves more disorder than a real glass has, and the composition may really crystallise or unmix. VASP then calculated the cells in r²SCAN+rVV10 at one k-point, without spin. A cell counts as relaxed if no force is over 0.15 eV/Å. A learned potential proposes how the ions follow a strain or a field, and directions in which it slides are pinned. That can leave one cell's modulus a fifth too high. The moduli are Voigt's averages, an upper bound. Neighbours are counted within 1.32 times the cation's usual distance to its three nearest anions, and their means are over the cations. The mean bond length averages each kind of bond's median. The formation energy is from the elements' crystals and molecules, whose runs had their own cutoff and k-meshes, with no correction. The electrons' responses are plain r²SCAN's. The spectrum is of independent electrons on a finer mesh, with the empty bands raised by HSE06's shift. Tauc's line is fitted where α is 30,000 to 200,000 per cm, and no gap is given where it ends well below the cells' lowest transitions. The index is at 633 nm, from ε∞ in a finite field, with that spectrum's dispersion.", "check_against_measurements": {"summary": "Against measurements on dense films and bulk glasses of oxides and oxynitrides, this method's mean error, and its root-mean-square error in a change, were: density 1% low and 5% (45 cases); Young's modulus 18% low and 21% (29 cases); index 1% high and 3% (34 cases); dielectric constant κ 3% low and 37% (76 cases); Tauc gap 13% low and 23% (31 cases, and 1 with no value). Over amorphous materials of all sorts, they were 1% high and 2% for 50 bond lengths, and 1% high and 13% for 53 coordination numbers. No formation energy or thermal conductivity was compared.", "properties": {"density": {"bar": "met", "least_change_taken_as_resolved": "12%"}, "Young's modulus": {"bar": "missed, with an error in a change of 21% (23% among films), against a bar of 11% and 64% for predicting no change", "least_change_taken_as_resolved": "26%"}, "refractive index": {"bar": "missed, with an error in a change of 4.1% among films, against a bar of 3.5% and 19% for predicting no change", "least_change_taken_as_resolved": "7%"}, "dielectric constant κ": {"bar": "missed, with an error in a change of 37% (45% among films), against a bar of 15% and 90% for predicting no change", "least_change_taken_as_resolved": "57%"}, "Tauc gap": {"bar": "missed, with an error in a change of 23%, against a bar of 9% and 39% for predicting no change", "least_change_taken_as_resolved": "26%"}, "mean bond length": {"bar": "missed, with an error in a change of 2.7% among films, against a bar of 2% and 22% for predicting no change", "least_change_taken_as_resolved": "4%"}, "mean coordination number": {"bar": "missed, with an error in a change of 13% (15% among films), against a bar of 10% and 69% for predicting no change", "least_change_taken_as_resolved": "17%"}}}, "density_g_per_cm3": {"mean": 5.422, "standard_error": 0.128, "cells": 6}, "youngs_modulus_gpa": {"mean": 84.401, "standard_error": 9.453, "cells": 4}, "refractive_index": {"mean": 1.914, "standard_error": 0.028, "cells": 4}, "static_dielectric_constant": {"mean": 11.838, "standard_error": 0.498, "cells": 4}, "tauc_gap_ev": {"mean": 4.609, "standard_error": 0.127, "cells": 4}, "mean_coordination": {"mean": 4.88, "standard_error": 0.061, "cells": 6}, "mean_bond_length_angstrom": {"mean": 1.851, "standard_error": 0.007, "cells": 6}, "formation_energy_ev_per_atom": {"mean": -2.946, "standard_error": 0.007, "cells": 6}, "reuss_lower_bound_on_youngs_modulus_gpa": 77.45, "neighbours": {"Ga": {"O": {"number": 4.267, "median_distance_angstrom": 1.867}}, "O": {"Ga": {"number": 0.158, "median_distance_angstrom": 1.867}, "Si": {"number": 0.563, "median_distance_angstrom": 1.624}, "Ta": {"number": 1.269, "median_distance_angstrom": 1.945}, "Ti": {"number": 0.215, "median_distance_angstrom": 1.876}}, "Si": {"O": {"number": 4.0, "median_distance_angstrom": 1.624}}, "Ta": {"O": {"number": 5.527, "median_distance_angstrom": 1.945}}, "Ti": {"O": {"number": 4.833, "median_distance_angstrom": 1.876}}}, "spectrum": {"note": "Near and below the gap it includes the defect states that so fast a quench leaves.", "photon_energy_ev": [3.6, 4.1, 4.6, 5.1, 5.6, 6.1, 6.6, 7.1, 7.6], "epsilon_2": [0.0, 0.003, 0.048, 0.317, 1.271, 2.498, 3.55, 4.032, 3.988]}, "notes_on_the_results": {"remarks": ["Cell 5 gave no elastic constants. They came out unstable, which this method's noise can cause.", "Cell 6 gave no elastic constants. They came out unstable, which this method's noise can cause.", "HSE06's highest filled and lowest empty levels at Γ, which may be a defect's, lie 4.76, 5.13, 4.05, 4.35 eV apart in the cells. It puts the six levels on each side of the gap 1.20 eV further apart, on average, than r²SCAN does.", "Tauc's line is fitted to the cells' mean r²SCAN spectrum of independent electrons, raised by that much, where α is 30,000 to 200,000 cm⁻¹. α first reaches 10,000 cm⁻¹ at 4.80 eV and 100,000 cm⁻¹ at 5.45 eV.", "The cells' own indices are 1.846, 1.915, 1.984, 1.906, and those cells' mean density is 5.474 g/cm³."]}, "run_times": ["melt and quench on the learned potential PET-MAD-S 1.6 (with VASP's single points, to correct its pressure), 6 runs (96 to 100 atoms): 7,118 to 7,657 s each on 4 vCPUs (AMD EPYC).", "r²SCAN+rVV10 relaxation in VASP, 6 runs (96 to 100 atoms): 1,536 to 2,995 s each on 16 vCPUs (AMD EPYC, Intel Xeon).", "r²SCAN response to a field in VASP, 4 runs (96 to 100 atoms): 1,086 to 2,552 s each on 16 vCPUs (AMD EPYC, Intel Xeon).", "r²SCAN response to a field in VASP (again, by damped steps, as the Born charges had missed their sum rule) (100 atoms): 2,189 s on 16 vCPUs (Intel Xeon).", "r²SCAN+rVV10 force constants in VASP, 4 runs (96 to 100 atoms): 1,283 to 1,474 s each on 16 vCPUs (AMD EPYC).", "r²SCAN+rVV10 elastic constants in VASP, 4 runs (96 to 100 atoms): 1,887 to 3,533 s each on 16 vCPUs (AMD EPYC, Intel Xeon).", "HSE06 levels in VASP, 4 runs (96 to 100 atoms): 169 to 266 s each on 16 vCPUs (AMD EPYC).", "r²SCAN optical spectrum in VASP, 4 runs (96 to 100 atoms): 806 to 955 s each on 16 vCPUs (AMD EPYC, Intel Xeon).", "r²SCAN+rVV10 elastic constants in VASP, with no result, 2 runs: 2,260 to 2,802 s each on 16 vCPUs (AMD EPYC)."]}